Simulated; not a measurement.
{"formula": "C9H14CdN3NaO10", "space_group": "P-1", "property": "refractive index and optical absorption", "method": {"name": "r²SCAN+rVV10 by independent particles, moved to HSE06's gap, without excitons, local fields, phonons or spin–orbit coupling", "program": "dft", "known_error": "In our tests on 54 crystals with direct gaps over 1.2 eV, it missed the refractive index measured below the gap by 3% on average, while Abbe numbers were about a quarter too high, and absorption near the edge was often only half the measured."}, "notes": ["Local fields, which are strong in a molecule or a molecular ion, would lower the index most along its bonds, and can halve the birefringence, though they hardly changed a carbonate's.", "The onsets share the error of HSE06's gap. In our tests on 19 crystals other than halides to which it gave over 6 eV, HSE06 missed the measured gap, mostly an edge of absorption, by 0.65 eV on average, and was usually too narrow.", "Coordinates of k are in the reciprocal axes of the conventional cell.", "The remaining notes are on the crystal's structure and ground state.", "The gap in r²SCAN+rVV10 is typically 20 to 30% too narrow, by our tests."], "caution": "The crystal's structure or ground state is in some doubt; see the notes after the results.", "values": {"refractive_index_at_long_wavelengths": 1.63, "electronic_permittivity": 2.67, "refractive_index_at_589_nm": 1.65, "refractive_index_at_589_nm_by_polarisation": {"at 34° from a": 1.58, "at 46° from c": 1.66, "at 45° from c": 1.72}, "birefringence_at_long_wavelengths": 0.124, "birefringence_at_589_nm": 0.134, "abbe_number": 48, "onset_of_direct_absorption_at_1_per_μm_eV": 6.38, "onset_above_band_gap_eV": 0.1, "onset_of_direct_absorption_at_10_per_μm_eV": 6.48, "direct_absorption_at_589_nm_per_μm": 0, "efficiency_of_an_ideal_solar_cell_0.5_μm_thick_by_direct_absorption_percent": 0.0}, "structure": {"cell": {"a": 7.923, "b": 9.568, "c": 9.769, "alpha": 94.92, "beta": 90.77, "gamma": 110.62}, "sites": [["Na", "2i", 0.0326, 0.3131, 0.1781], ["Cd", "2i", 0.5017, 0.6816, 0.7356], ["C", "2i", 0.0053, 0.6564, 0.3608], ["C", "2i", 0.0187, 0.2007, 0.578], ["C", "2i", 0.1743, 0.4635, 0.6821], ["C", "2i", 0.2212, 0.9399, 0.5919], ["C", "2i", 0.2293, 0.0213, 0.361], ["C", "2i", 0.3349, 0.1792, 0.849], ["C", "2i", 0.397, 0.2248, -0.0025], ["C", "2i", 0.4418, 0.0979, 0.7688], ["C", "2i", 0.4559, 0.1658, 0.53], ["O", "2i", 0.1498, 0.8527, 0.6761], ["O", "2i", 0.1574, 0.808, 0.0136], ["O", "2i", 0.1573, 0.0016, 0.2447], ["O", "2i", 0.1844, 0.5718, 0.7681], ["O", "2i", 0.219, 0.5502, 0.1043], ["O", "2i", 0.2779, 0.4217, 0.3488], ["O", "2i", 0.3152, 0.4526, 0.6279], ["O", "2i", 0.3389, 0.3174, 0.0639], ["O", "2i", 0.4073, 0.7249, 0.4362], ["O", "2i", 0.4985, 0.8284, 0.9458], ["N", "2i", 0.1517, 0.9222, 0.4585], ["N", "2i", 0.3745, 0.0642, 0.6246], ["N", "2i", 0.3817, 0.1386, 0.4002], ["H", "2i", 0.0732, 0.6137, 0.4364], ["H", "2i", 0.0906, 0.1614, 0.6521], ["H", "2i", 0.0907, 0.676, 0.2727], ["H", "2i", 0.0933, 0.2206, 0.4849], ["H", "2i", 0.1513, 0.8757, 0.0922], ["H", "2i", 0.1855, 0.6223, 0.0566], ["H", "2i", 0.1921, 0.1074, 0.8475], ["H", "2i", 0.2762, 0.5011, 0.0394], ["H", "2i", 0.2853, 0.8395, 0.9937], ["H", "2i", 0.2961, 0.4311, 0.4496], ["H", "2i", 0.3183, 0.5256, 0.3277], ["H", "2i", 0.3423, 0.2803, 0.8013], ["H", "2i", 0.4305, -0.0066, 0.8104], ["H", "2i", 0.4168, 0.8307, 0.2308]], "relaxed_in": "r²SCAN+rVV10", "starting_structure": "a measured one from the Crystallography Open Database"}, "ground_state": {"method": "r²SCAN+rVV10", "program": "dft", "energy_above_hull_meV_per_atom": 99, "magnetic_order": "none"}, "notes_on_the_results": {"notes": ["Every transition is moved up by 1.16 eV, which makes the least direct gap 6.36 eV, as in HSE06. The band gap in HSE06 is 6.28 eV, and without phonons nothing is absorbed between the two.", "The transition across r²SCAN+rVV10's least direct gap, at a point near k = (0.47, −0.11, 0.36), is weak: its Kane energy 2|p|²/m is 0.05 eV, as a mean over polarisations. The first transition at that point whose mean Kane energy is 1 eV or more lies 0.42 eV higher.", "Some polarisation reaches 1 per μm at 6.36 eV, and at 6.63 eV all of them do, a spread of 0.27 eV. The first polarisation lies nearly perpendicular to the ab plane and the last at 38° from a, 77° apart.", "Up to 13 eV, the mean ε₂, smoothed by 0.1 eV, has peaks of 2.8 at 7.0 eV, 2.6 at 8.0 eV and 1.4 at 9.6 eV.", "The remaining notes are on the crystal's structure and ground state.", "Its volume ends 5% smaller than in the measured structure from which it began."]}, "run_times": {"this_property": ["HSE06 single point with band energies (76 atoms, 8 k-points, bands at 6 k-points): 31 s on 32 vCPUs (AMD EPYC).", "r²SCAN+rVV10 single point with independent-particle optics (76 atoms, 36 k-points, 328 bands, k·p interpolation between the k-points): 88 s on 16 vCPUs (AMD EPYC).", "r²SCAN+rVV10 single point with independent-particle optics (76 atoms, 36 k-points, 1 k-point for the optics, 119 empty bands): 58 s on 16 vCPUs (AMD EPYC).", "Together these used 55 vCPU-minutes."]}}